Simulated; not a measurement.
{"step": "SiH3Cl* → SiH3* + Cl*", "covered_by": "(Cp)*, 6 in the cell, or 3.6 a nm²", "abbreviations": {"Cp": "cyclopentadienyl, C5H5"}, "face": "tetragonal MoSi₂(112)", "about": "Part of a network of reactions for the thermal atomic layer deposition of MoSi2 on itself. The slab was cut from the crystal at rev-vdW-DF2's lattice (a = 3.215, c = 7.867 Å), and is 8.3 Å thick, with its lowest 57% of atoms held and Si outermost. In rev-vdW-DF2 it had the lowest surface energy of 19 endings of 9 low-index faces that aren't polar, each in its smallest cell, at chemical potentials midway between those of the film's equilibria with its two neighbouring solids. In rev-vdW-DF2's tests of this slab with Cl, CO and an adatom, a finer k-mesh than the energies' moved an energy of adsorption by up to 0.02 eV (1.8%), a wider cell (where the site was the same) by 0.03 eV (2.3%), and more held layers by 0.09 eV (7.4%), where the percentages are of those energies' mean size. Its outer atoms shift off their symmetric places, in patterns that lie within 0.02 eV a cell of one another. The film is taken to be this form of the crystal, though it may grow in another, or be amorphous.", "method": "Plane-wave PAW DFT in our DFT code. rev-vdW-DF2 made the structures and vibrations, from starts that learned potentials proposed, and r²SCAN+rVV10, optB88-vdW and RPBE are single points on those structures. optB88-vdW is close kin to rev-vdW-DF2, so their agreement shows little. RPBE has no dispersion, so it binds large fragments too weakly, to the slab and to each other. A star marks what is adsorbed. Energies are electronic, with no zero-point energy unless they say so. PET-MAD ran with D3 dispersion. The slab is Mo32Si80, with its lowest 64 atoms held, in a cell of 1.65 nm² by 27.5 Å, with a dipole correction. Its k-mesh is 2×2 shifted for structures and 2×2 shifted for energies, which are extrapolated from a Gaussian smearing of 0.2 eV. Each energy had a search for lower electronic states. rev-vdW-DF2's also tested for a magnet, and the other methods have spin only where it found one. In a bond or a structure the slab's atoms are marked (s) and the layer's (l), and z is from the slab's highest atom under the layer alone. Atoms count as bonded within 1.22 times the sum of their covalent radii plus 0.1 Å, and hollows of different stacking aren't told apart. Wavenumbers are with the slab held still, so by the reduced mass the stretch of a bond to one of its atoms is too low, by up to about half where that atom is much the lighter. The layer is held still too, so the stretch of a heavy atom's bond to one of its light atoms can be several times too low. The layer's copies are spectators, and whatever the equation names is added to them. Every structure has that same count, which stay whole on the slab but are arranged anew, and its energy is taken against the layer alone, as its own search arranged it, which needn't be the lowest way. What is added can squeeze the spectators into the rest of a small cell, which can cost more than on a wide face at this coverage. Only a metal atom that is added, bare or in a complex, may bond to spectators, and not if one of its ligands is their like. Any other bond to one counts as another species, and so as another step. Whether such a layer would form, or last at a process's temperature, isn't tested here. Each reactant and product is at its lowest found, in a cell of its own with the whole layer. But SiH3Cl* was sought by landing the free molecule, so a lower form may lie behind a barrier. A path may pass through such a form, and the values still count from the given one.", "the_layer_alone_in_rev-vdW-DF2": {"copies_by_their_bonds": {"C to 1 Si": 6}}, "search": "The learned potential PET-MAD began 18 scans and 40 guesses with the bonds half made, tried tops in 96 further arrangements of the spectators, and refined the lowest. DFT tried 2 of its lowest paths, and a lower one may exist. Moves between sites, of the spectators too, are taken to be faster than the step.", "known_errors": ["Against 15 barriers of small molecules on Ru, Rh, Ir and NiAl, derived from measurements (three are those of functionals that match molecular beams, one of them RPBE), the mean absolute error was 0.41 eV (46% of the mean size) in rev-vdW-DF2, 0.50 (55%) in r²SCAN+rVV10, 0.35 (39%) in optB88-vdW and 0.16 (18%) in RPBE. On average rev-vdW-DF2 put the 7 from the gas 0.56 eV (77%) too low, the 5 splittings on the surface 0.29 eV (31%) too low and the 3 recombinations 0.28 eV (22%) too high. In rev-vdW-DF2, 29 differences between them of over 0.2 eV (0.87 on average) were 58% off, and 86% had the right sign. So rev-vdW-DF2 missed our pass mark (0.2 eV and 25%, with differences under 50% off and 85% right in sign). RPBE met it. Trends between faces are barely tested. No measured case had a halogen, a precursor or a large ligand, or was on Mo or a silicide.", "That check is of clean faces. Among spectators only two values were checked, water's binding among O on Ru and CO's barrier to burning among O on Rh (with 0.44 of a layer, against the measured 0.5), and the mean absolute error was 0.18 eV (20% of the mean size) in rev-vdW-DF2, 0.33 (37%) in r²SCAN+rVV10, 0.18 (21%) in optB88-vdW and 0.27 (30%) in RPBE. These are too few for a pass.", "A lower arrangement may exist. A fragment that is no step's reactant has seldom had such a start.", "Of 161 random states and tops on covered faces, a search twice as long from another seed found one lower by over 0.1 eV for 29 (18%), by 1.12 eV at most, and only a higher one for 25. It found one for 1 of the 2 that had none.", "In 14 random cases with no spin in the narrower cells, VASP's r²SCAN+rVV10 gave the saddles' heights over their two ends within 0.008 eV of this program's on average (1.0% of their mean size), and 0.04 eV at worst."], "outcome": "The top is a saddle that was converged on DFT's forces, with a negative curvature along its mode. DFT relaxations from its two sides gave the structures before and after it. Those could stop at 0.05 eV/Å, so either may be a shelf and no true minimum.", "top_above_the_reactants_eV": {"covered": {"rev-vdW-DF2": 1.24, "r²SCAN+rVV10": 1.31, "optB88-vdW": 1.3, "RPBE": 1.87, "range": "0.63 eV, 44% of their mean size (0.07 eV without RPBE)"}, "clean": {"rev-vdW-DF2": 0.34, "r²SCAN+rVV10": 0.41, "optB88-vdW": 0.41, "RPBE": 0.52}}, "top_above_the_free_molecule_eV": {"covered": {"rev-vdW-DF2": 0.94, "r²SCAN+rVV10": 0.99, "optB88-vdW": 0.9, "RPBE": 2.1, "range": "1.20 eV, 97% of their mean size (0.09 eV without RPBE)", "signs": "agree"}, "clean": {"rev-vdW-DF2": 0.0, "r²SCAN+rVV10": 0.06, "optB88-vdW": 0.01, "RPBE": 0.66}}, "top_above_the_products_eV": {"covered": {"rev-vdW-DF2": 1.56, "r²SCAN+rVV10": 1.81, "optB88-vdW": 1.52, "RPBE": 1.51, "range": "0.30 eV, 19% of their mean size (0.29 eV without RPBE)"}, "clean": {"rev-vdW-DF2": 1.53, "r²SCAN+rVV10": 1.73, "optB88-vdW": 1.6, "RPBE": 1.74}}, "reaction_energy_eV": {"covered": {"rev-vdW-DF2": -0.33, "r²SCAN+rVV10": -0.5, "optB88-vdW": -0.22, "RPBE": 0.35, "range": "0.85 eV, 243% of their mean size (0.28 eV without RPBE)", "signs": "differ, but only by RPBE's"}, "clean": {"rev-vdW-DF2": -1.19, "r²SCAN+rVV10": -1.32, "optB88-vdW": -1.19, "RPBE": -1.22}}, "rise_of_the_top_from_the_clean_face_eV": {"rev-vdW-DF2": 0.94, "r²SCAN+rVV10": 0.93, "optB88-vdW": 0.88, "RPBE": 1.44, "range": "0.56 eV, 53% of their mean size (0.06 eV without RPBE)", "signs": "agree"}, "rates": {"about": "By transition-state theory, at kT/h over the highest in free energy of the top and the two sides, with no tunnelling, diffusion or count of equivalent paths. Where two fragments meet, a constant is per site, and is to be multiplied by both coverages. The adsorbate's atoms vibrate harmonically on a rigid slab, with imaginary modes and those under 50 cm⁻¹ raised to that, which understates the entropy of what is loosely bound. They leave out the layer's own vibrations and the entropy of its arrangements.", "°C": [200, 300, 400], "forward": {"rev-vdW-DF2_zero_point_change_to_the_top_eV": -0.04, "rev-vdW-DF2_prefactor_over_the_top_at_300_°C_per_s": "2.6e+11", "log10_rate_constant_per_s": {"rev-vdW-DF2": [-1.3, 0.9, 2.5], "r²SCAN+rVV10": [-2.1, 0.3, 1.9], "optB88-vdW": [-2.0, 0.4, 2.0], "RPBE": [-8.0, -4.6, -2.2], "range": [6.7, 5.5, 4.7], "range_without_RPBE": [0.8, 0.6, 0.6]}}, "backward": {"rev-vdW-DF2_zero_point_change_to_the_top_eV": 0.0, "rev-vdW-DF2_prefactor_over_the_top_at_300_°C_per_s": "1.1e+13", "log10_rate_constant_per_s": {"rev-vdW-DF2": [-3.6, -0.7, 1.4], "r²SCAN+rVV10": [-6.2, -2.8, -0.4], "optB88-vdW": [-3.1, -0.2, 1.8], "RPBE": [-3.1, -0.2, 1.8], "range": [3.1, 2.6, 2.2], "range_without_RPBE": [3.1, 2.6, 2.2]}}, "from_the_gas": {"about": "Of an ideal gas that is trapped at every collision, and then either leaves or takes this step, on 15 sites a nm². It assumes a free way to where the path begins, which may be a ready hole in the layer, so the real chance may be orders of magnitude lower.", "collisions_per_site_and_s_at_10_Pa": [9900.0, 9000.0, 8300.0], "log10_chance_per_collision_if_the_way_in_is_free": {"rev-vdW-DF2": [-14.4, -12.5, -11.1], "r²SCAN+rVV10": [-14.9, -12.9, -11.5], "optB88-vdW": [-13.9, -12.1, -10.8], "RPBE": [-26.7, -22.6, -19.8], "range": [12.8, 10.5, 9.0], "range_without_RPBE": [1.0, 0.8, 0.7]}}}, "in_rev-vdW-DF2": {"apart": {"SiH3Cl*": "it lies clear of the slab", "Cl*": "Cl to 1 Si", "SiH3*": "Si to 1 Mo and 1 Si; H to 1 Si"}, "along_the_path": {"before": {"eV_against_the_top_on_the_structures_mesh": -0.57, "parting_Si1–Cl5_Å": 2.08, "bonded": "it lies clear of the slab"}, "top": {"eV_against_the_top_on_the_structures_mesh": 0.0, "parting_Si1–Cl5_Å": 2.34, "bonded": "Si to 1 Si; Cl to 1 Si"}, "after": {"eV_against_the_top_on_the_structures_mesh": -0.97, "parting_Si1–Cl5_Å": 3.7, "bonded": "Si to 1 Si; Cl to 1 Si"}}, "at_the_top": {"bonds_to_the_slab_Å": {"Si1–Si(s)": [2.79], "Cl5–Si(s)": [2.46]}, "own_bonds_Å": {"Si1–H2": 1.5, "Si1–H3": 1.5, "Si1–H4": 1.5, "Si1–Cl5": 2.34}, "bader_charge_e": -0.23, "bader_charges_e": {"Si1": 2.32, "H2": -0.62, "H3": -0.63, "H4": -0.64, "Cl5": -0.67}, "work_function_eV": {"the_layer_alone": 4.54, "with_it": 4.6}, "wavenumbers_cm-1": "182i 95 116 144 159 201 394 577 708 718 771 938 1996 2098 2133", "to_the_nearest_spectators_Å": ["H3–H(l) 2.64", "Cl5–H(l) 2.67", "Cl5–H(l) 2.79"], "structure_Å": "Si1 0.00 0.00 2.00; H2 -0.68 -1.05 1.19; H3 1.05 1.06 1.87; H4 -0.60 0.07 3.37; Cl5 1.71 -1.57 2.32; Si(s) -1.25 1.44 -0.03; Si(s) 1.89 -1.72 -0.13; H(l) 2.17 3.45 1.87; H(l) 4.10 -0.39 2.25; H(l) 4.26 -2.70 2.47"}}, "notes": ["Some of the clean face's values are from a cell of another width.", "In RPBE the reactant lies above the free molecule at this structure, so barriers and rates from that state mean little there."], "run_times": ["a search for a fragment's layers with the learned potential PET-MAD (212 atoms): 7,600 s on 16 vCPUs (AMD EPYC).", "anneals by molecular dynamics, and relaxations with a learned potential, and not DFT (172 atoms): 122 s on one shared H100.", "relaxations with a learned potential, and not DFT (172 atoms): 3 s on one shared H100.", "rev-vdW-DF2 relaxation of a slab in our DFT code, 5 runs (172 atoms): 415 to 671 s each on 16 vCPUs (AMD EPYC, Intel Xeon).", "rev-vdW-DF2 single point on a slab in our DFT code, with a search for lower electronic states, 3 runs (172 to 177 atoms): 104 to 389 s each on 16 vCPUs (AMD EPYC, Intel Xeon).", "a search for a fragment's poses with the learned potential PET-MAD (117 atoms): 269 s on 16 vCPUs (Intel Xeon).", "a search for a step's saddles with the learned potential PET-MAD, 2 runs (117 to 177 atoms): 1,195 to 5,156 s each on 16 vCPUs (AMD EPYC, Intel Xeon).", "a search for a fragment's poses among spectators with the learned potential PET-MAD (177 atoms): 1,388 s on 16 vCPUs (Intel Xeon).", "rev-vdW-DF2 search for a saddle and its ends in our DFT code, with the learned potential PET-MAD choosing the steps (177 atoms): 2,662 s on 16 vCPUs (Intel Xeon).", "r²SCAN+rVV10 single point on a slab in our DFT code, with a search for lower electronic states, 2 runs (172 to 177 atoms): 97 to 201 s each on 16 vCPUs (AMD EPYC).", "optB88-vdW single point on a slab in our DFT code, with a search for lower electronic states, 2 runs (172 to 177 atoms): 65 to 106 s each on 16 vCPUs (AMD EPYC, Intel Xeon).", "RPBE single point on a slab in our DFT code, with a search for lower electronic states, 2 runs (172 to 177 atoms): 47 to 59 s each on 16 vCPUs (AMD EPYC).", "rev-vdW-DF2 force constants of an adsorbate by finite differences in our DFT code (177 atoms): 639 s on 16 vCPUs (AMD EPYC)."]}